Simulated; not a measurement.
{"formula": "CaSc2O4", "space_group": "Pnma", "property": "barrier to an ion's migration", "of": {"ion": "O", "charge": -2, "mechanism": "vacancy", "path": "the easiest that leads in all three directions"}, "method": {"name": "r²SCAN in a supercell, on paths from nudged elastic bands in the learned potential PET-MAD", "program": "The DFT code, with UPET 0.3.1 and ASE 3.30 for the paths", "known_error": "For doubly charged ions in crystals without moments we have compared only four barriers with measurements, which plain r²SCAN missed by 0.1 to 0.3 eV, three of them too low."}, "notes": ["The barrier is the least energy, above the lowest form of one isolated vacancy, at which the hops that were found join into one network in three directions. The energy to make the vacancy, its binding to other defects, and zero-point motion are left out.", "The supercell has 84 atoms and repeats every 9.4 Å, with the crystal's lattice held. The vacancy is made by removing O²⁻, against a uniform background charge, so no polaron goes with it.", "The potential's own values come from structures that the learned potential PET-MAD relaxed and DFT didn't. The potential was trained on r²SCAN, and has no notion of charge.", "An element's sites are numbered in the order in which the structure lists them.", "Fixed settings of the search for hops, unless a run says otherwise: BFGS relaxes the defect's forms to 0.015 eV/Å or for 150 steps, whichever comes first. A band starts with 5 to 9 images between its ends, and has springs of 1 eV/Å² and the improved tangent. FIRE moves it to 0.3 eV/Å or for 25 steps, and then, with its top image climbing and looser limits for the others, to 0.04 eV/Å or for 80 steps. A band that passes a resting place is split there. A top image that hasn't settled is then moved on its own, by BFGS. A hop is given up if its ends relax to other places, if over 0.12 eV/Å is left on its top image, or if an atom jumps over 2.2 Å between images. In a larger cell BFGS relaxes each form and saddle to 0.01 eV/Å or for 110 steps, with a saddle kept from moving along its band. Any band still running 120 minutes into the search is stopped, and so is any relaxation at 180 minutes.", "Fixed settings of DFT's correction of a hop: it takes up to 10 quasi-Newton steps, which start from the potential's force constants and move no atom over 0.2 Å. They end once the next is predicted to change the energy by under 0.02 eV, or 0.06 after the last that is allowed, and that change is added. A saddle whose first forces reach 0.15 eV/Å (rms) is also tested by a step off it, if any step is left.", "The remaining notes are on the crystal's structure and ground state.", "The gap in r²SCAN is typically 20 to 30% too narrow, by our tests."], "caution": "Some of these results are doubtful; see the notes after them.", "structure": {"cell": {"a": 9.44, "b": 3.138, "c": 11.095}, "sites": [["Ca", "4c", 0.2443, 0.25, 0.1527], ["Sc", "4c", 0.0701, 0.25, 0.3876], ["Sc", "4c", 0.0802, 0.25, 0.893], ["O", "4c", 0.08, 0.25, 0.5756], ["O", "4c", 0.2923, 0.25, 0.8281], ["O", "4c", 0.3765, 0.25, 0.524], ["O", "4c", 0.4781, 0.25, 0.284]], "relaxed_in": "r²SCAN", "starting_structure": "a measured one from the Crystallography Open Database"}, "values": {"barrier_in_all_three_directions_eV": 1.45, "hops_calculated_in_DFT": [{"between": "O4 and O3", "length_Å": 2.98, "saddle_above_the_lowest_form_eV": 1.45}, {"between": "O4 and O3", "length_Å": 2.83, "direction": "in the ac plane", "saddle_above_the_lowest_form_eV": 1.65}], "energy_above_the_lowest_form_eV": {"O4": 0.0, "O1": 0.06, "O3": 0.18}, "neighbours_of_the_moving_ion": {"at_the_limiting_saddle": "1 Sc at 1.92 Å and 1 Ca at 2.15 Å", "nearest_other_atom_there": "Sc at 2.50 Å", "nearest_Sc_there_had_they_not_moved": "1.68 Å", "nearest_Sc_when_it_is_on_its_lattice_site": "3 at 2.13 to 2.18 Å"}, "by_the_learned_potential_alone": {"barrier_in_all_three_directions_without_size_correction_eV": 1.52, "energies_along_the_limiting_hop_without_size_correction_eV": [0.0, 0.38, 1.1, 1.52, 1.25, 0.56, 0.2], "limiting_hop_bows_by_Å": 0.3}}, "ground_state": {"method": "r²SCAN", "program": "dft", "energy_above_hull_meV_per_atom": 0, "magnetic_order": "none"}, "notes_on_the_results": {"notes": ["As the potential relaxes it in this supercell, without DFT, the vacancy is lowest at O4. It is 0.08 eV higher at O1, 0.19 eV higher at O3 and 0.85 eV higher at O2.", "For the vacancy, DFT's energy is that of a structure which the potential relaxed and DFT didn't, since DFT's forces on it were already small. The path also needs 3 other kinds of hop, with lower saddles, which this calculation left to the potential.", "The barrier isn't corrected for the strain between the defect and its periodic copies, which is often worth 0.1 eV. The potential's correction, from a cell of 168 atoms (13.3 Å), wasn't applied, since its energies, on structures that it relaxed and DFT didn't, shift there against each other by up to 0.23 eV, which is more than strain would explain, so the cell's size may matter more than usual.", "On the potential's vacancy and saddle, r²SCAN found forces of 0.08 eV/Å (rms). Relaxing the saddle in r²SCAN moved atoms by up to 0.04 Å. That took 1 step for the saddle.", "The easiest path, which crosses the crystal along b, takes 0.76 eV, by a calculation that rests partly on structures which only the potential relaxed.", "In the supercell the potential has 0.83 eV for the saddle that limits its own easiest path, and on the same structures, with no atom moved, a second potential, PET-OMat, has 1.04 eV.", "The search follows a limited number of forms and hops, and can miss a lower path. Of 18 candidate hops, 9 were followed to a saddle."]}, "run_times": {"this_property": ["The learned potential PET-MAD, relaxations and nudged elastic bands for a vacancy's hops (83 atoms, at least 9 paths, minima and saddles relaxed again with 167 atoms): 5.7 min on 16 vCPUs (AMD EPYC).", "The learned potential PET-MAD, finite-difference Hessian to precondition DFT's steps, 5 runs (83 atoms): 81 s to 1.8 min each on 4 vCPUs (AMD EPYC), summing to 7.8 min.", "r²SCAN single point, 9 runs (83 atoms, 1 k-point, charged cell): 17 to 48 s each on 4 vCPUs, summing to 4.3 min.", "Together these used 2.3 vCPU-hours."]}}